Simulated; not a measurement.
{"formula": "Ba2AgAu2", "space_group": "Immm", "property": "plasma frequency and Fermi velocity", "method": {"name": "r²SCAN", "program": "The DFT code and BoltzTraP2 26.3.1", "known_error": "In our tests on 28 metals, its plasma frequencies missed the measured ones by 13% in the median and were mostly too high, most of all in the magnets Fe and FeSn, at 1.7 and 2.6 times the measured."}, "notes": ["BoltzTraP2 interpolated the bands from 613 irreducible k-points. The sums over the Fermi surface are at 300 K, without spin–orbit coupling. The plasma frequency is Drude's, unscreened. All electrons are taken to have one mean free path λ, which isn't calculated. Correlations that make electrons heavier are left out."], "structure": {"cell": {"a": 4.583, "b": 6.978, "c": 9.339}, "sites": [["Ba", "4i", 0, 0, 0.2921], ["Ag", "2b", 0, 0.5, 0.5], ["Au", "4g", 0, 0.2765, 0]], "relaxed_in": "r²SCAN", "starting_structure": "a calculated one from the Open Quantum Materials Database"}, "values": {"plasma_frequency_eV": 3.62, "rms_fermi_velocity_1e5_m_per_s": 5.36, "resistivity_times_mean_free_path_1e-16_ohm_m2": 21.5, "lowest_plasma_frequency_eV": 3.37, "highest_plasma_frequency_eV": 3.94, "resistivity_times_mean_free_path_along_best_axis_1e-16_ohm_m2": 18.1, "resistivity_times_mean_free_path_along_worst_axis_1e-16_ohm_m2": 26.9}, "ground_state": {"method": "r²SCAN", "program": "dft", "energy_above_hull_meV_per_atom": 53, "magnetic_order": "none"}, "notes_on_the_results": {"notes": ["The plasma frequency is 3.94 eV along b, 3.53 along a and 3.37 along c, with a root mean square of 3.62. On their own k-mesh, these sums have 0.52 states per eV and atom at the Fermi level.", "The resistivity times λ is 18.1 × 10⁻¹⁶ Ω m² along b, 21.4 along a and 26.9 along c, with a harmonic mean of 21.5.", "The remaining notes are on the crystal's structure and ground state.", "Another structure of this formula, one from Alexandria in space group C2/m, lies 39 meV per atom below the crystal."]}, "run_times": {"this_property": ["r²SCAN single point with band energies, 2 runs (5 atoms, 288 k-points): 18 s (bands at 102 k-points) and 25 s (bands at 244 k-points) on 4 vCPUs (AMD EPYC).", "r²SCAN single point with band energies, 3 runs (5 atoms, 288 k-points): from 10 s (bands at 320 k-points) to 12 s (bands at 613 k-points) on 16 vCPUs (AMD EPYC), summing to 33 s.", "BoltzTraP2, band interpolation and Boltzmann transport, 3 runs (5 atoms, 4 bands): from 5 s (102 irreducible k-points) to 5 s (613 irreducible k-points) on 4 vCPUs (Intel Xeon), summing to 15 s.", "Together these used 13 vCPU-minutes."]}}